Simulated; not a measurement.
{"formula": "ZnSnO3", "space_group": "R-3", "property": "point defect", "of": {"defect": "interstitial Zn"}, "method": {"name": "r²SCAN supercell at one k-point, searched from several starting structures in PBEsol, relaxed in VASP, given its energies by single points in our DFT code, corrected for its size, and set against HSE06's band edges", "program": "VASP 6.6.1 for the supercells' structures, with our DFT code for their energies, our DFT code for the band edges and the permittivity, and pydefect 0.10.1 for the correction", "known_error": "This sort of defect wasn't checked systematically, but donors' levels deeper than 0.1 eV were 0.4 eV from measured ones on average, and anion vacancies' 0.6 eV; formation energies were 0.5 eV off for Schottky and Frenkel pairs, nearly all in halides, and a like calculation of neutral oxygen vacancies was 0.8 eV off. All those tests but the oxygen vacancies' had VASP's energies for the supercells, and not our DFT code's. The cells weren't relaxed again in our DFT code, which would usually change the energies only slightly."}, "notes": ["Charges from +2 to 0 were calculated, in a supercell of 80 atoms whose images lie 10.6 Å apart. There, at one mean-value k-point, away from Γ, VASP relaxed six defect structures with PBEsol, and then, with r²SCAN, the best at each charge that the defect held. A relaxation stops, often at its first step in the second functional, once it is predicted to gain under 4 meV more in the first or 8 meV in the second, and that gain is counted. One that runs out of steps may have up to 50 meV left. The size correction (after Kumagai and Oba) uses a static permittivity of 11.8 to 17.7 by axis.", "Only its likeliest places were calculated, so a lower one may have been missed. Only the nearest neighbours are listed, so longer bonds may be left out. HSE06 often makes so wide a gap too narrow, by a few tenths of an eV or, in the widest, by over 2 eV, so levels may lie further from one edge or both than is given, and one just inside the true gap may be missed. The edges' error also passes into the formation energies of charged states, and of those with a shallow or localised carrier.", "The remaining notes are on the crystal's structure and ground state.", "A real form can lie above another if it is made at high pressure or temperature. DFT can also misrank two forms, as r²SCAN puts rutile above anatase, and hcp Co above bcc.", "The gap of an oxide of Zn, Cd, In or tetravalent Sn in r²SCAN is often half the real one."], "caution": "Some of these results are doubtful; see the notes after them.", "values": {"host_band_gap_eV": 3.35, "stable_charges": [2, 1, 0], "further_charges_may_be_stable": true, "transition_levels": [{"charges": "+2/+1", "above_valence_band_eV": 3.29, "below_conduction_band_eV": 0.07, "kind": "shallow donor"}, {"charges": "+1/0", "above_valence_band_eV": 3.34, "below_conduction_band_eV": 0.02, "kind": "shallow donor"}], "formation_energy_with_fermi_level_at_valence_band_top_eV": {"+2": -4.31, "+1": -1.03, "0": 2.31}, "formation_energy_with_fermi_level_in_mid_gap_eV": -0.96, "growth_for_these_energies": {"favours_the_defect": "most", "chemical_potentials_from_elements_at_0_K_eV": {"Zn": -0.47}, "in_equilibrium_with": ["the phases into which the crystal would decompose, in its place", "elemental Sn", "solid SnO₂ from the Materials Project", "solid ZnO from the Materials Project"]}, "opposite_growth": {"chemical_potentials_from_elements_at_0_K_eV": {"Zn": -2.17}, "in_equilibrium_with": ["the phases into which the crystal would decompose, in its place", "O₂ gas at 1000 K and 1 bar", "solid ZnO from the Materials Project"], "adds_to_formation_energy_eV": 1.7}}, "structure": {"cell": {"a": 5.3, "c": 14.058}, "sites": [["Zn", "6c", 0, 0, 0.1351], ["Sn", "6c", 0, 0, 0.3503], ["O", "18f", 0.0074, 0.3061, 0.2519]], "relaxed_in": "r²SCAN", "starting_structure": "a calculated one from the Materials Project"}, "ground_state": {"method": "r²SCAN", "program": "our DFT code", "energy_above_hull_meV_per_atom": 55, "magnetic_order": "none"}, "notes_on_the_results": {"notes": ["Aligned by the mean electrostatic potential, HSE06's valence-band top lies 0.91 eV below r²SCAN's, and its conduction-band bottom 0.24 eV above r²SCAN's, whose gap is 2.21 eV with the supercell's settings. These values leave out spin–orbit coupling, which hardly changes the ground state's gap. Unless it is said below, a deep level stays put while those edges move, so its depth changes by that edge's shift.", "The formation energies and levels are from single points in our DFT code with r²SCAN, at the same k-point, on the structures that VASP relaxed: the perfect cell's and the defect's at a charge of +2. The elements' energies are our DFT code's too, as the chemical potentials are. The structures, the spins, the orbitals that decide which states count and the band masses are VASP's. So are r²SCAN's own gap and band edges above.", "The level (+2/+1) is shallow: no deeper state of its electron was found by a search that began in PBEsol, and a hydrogen-like model with a calculated band mass of 0.23 free-electron masses binds it by roughly 0.068 eV. The level (+1/0) is shallow: no deeper state of its electron was found by a search that began in PBEsol, and a hydrogen-like model with a calculated band mass of 0.23 free-electron masses binds it by roughly 0.017 eV.", "At a charge of +2, it has 6 O at 2.11 Å.", "These energies put the crystal 55 meV per atom above its competing phases of other formulas, so it is taken as level with them, which narrows the chemical potentials' range or fixes them. From its element at 0 K, whatever else that would form, it costs 0.47 eV less.", "No run was made at a negative charge, since the search stops where PBEsol shows no level of the defect's own for more electrons, so such a state isn't ruled out.", "O₂ is taken as no richer than at 1000 K and 1 bar, and all else is at 0 K. With the Fermi level less than 2.16 eV above the valence-band top its energy is below zero, so it would form until it had pushed the Fermi level back. No growth is in equilibrium with so unstable a crystal. Its own atoms' chemical potentials are on average 0.06 eV higher than those that are used, and one element's may be many times that, which would shift the formation energies, but not the levels.", "The remaining notes are on the crystal's structure and ground state.", "Another structure of this formula, one from the Materials Project in space group R3c, lies 23 meV per atom below the crystal."]}, "run_times": {"this_property": ["Our DFT code, r²SCAN single point, 3 runs: from 5 s (10 atoms, 98 k-points) to 45 s (81 atoms, 1 k-point, charged cell) on 4 vCPUs, summing to 73 s.", "Our DFT code, HSE06 single point with band energies (10 atoms, 98 k-points, bands at 1 k-point): 27 s on 16 vCPUs (AMD EPYC).", "Our DFT code, r²SCAN single point with band energies (10 atoms, 196 k-points, bands at 4 k-points): 8 s on 4 vCPUs (AMD EPYC).", "Our DFT code, r²SCAN DFPT Γ-point phonons, permittivity and Born charges with their ground state (10 atoms, 5×5×5 k-mesh, further k-points of its own for the field's response): 19 s on 16 vCPUs (AMD EPYC).", "pydefect, finite-size charge corrections, 5 runs: 2 to 3 s each on 4 vCPUs (Intel Xeon), summing to 12 s.", "Its runs, timed or not, include those on the perfect crystal, and any on an element, but not those behind its hull of competing phases."]}}